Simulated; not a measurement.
{"formula": "RbScCr2O8", "space_group": "C2/m", "property": "infrared spectrum", "method": {"name": "r²SCAN, from the harmonic vibrations at Γ and the Born charges", "program": "dft", "known_error": "In our tests of r²SCAN on 200 measured infrared and Raman lines of 41 crystals, half of the frequencies were within 1.6% and nine in ten within 7%, soft ones worst, but no intensity was compared with a measurement."}, "notes": ["By symmetry, the optical modes are 9Ag + 6Bg, seen in Raman spectra alone; and 7Au + 11Bu, seen in infrared spectra alone.", "Only a few kinds of bond are examined in naming a mode's motion, so it may also stretch others.", "The lines are at their harmonic, transverse frequencies. Stability away from Γ wasn't calculated. Intensities are areas, averaged over directions and for a mole of the formula as it's written. A relative one has the largest as 100, and is null where symmetry forbids the line. Brackets give the direction of the field that is absorbed. Only the main shares of the kinetic energy are given.", "The remaining notes are on the crystal's structure and ground state.", "In a chromate or an alkali metal's vanadate, the gap in r²SCAN can be too wide, as four were by 15 to 23% in our tests."], "structure": {"cell": {"a": 9.052, "b": 5.607, "c": 8.099, "beta": 94.37}, "sites": [["Rb", "2a", 0, 0, 0], ["Sc", "2c", 0, 0, 0.5], ["Cr", "4i", 0.3697, 0, 0.7087], ["O", "4i", 0.225, 0, 0.5742], ["O", "4i", 0.3201, 0, 0.8938], ["O", "8j", 0.0299, 0.2576, 0.3187]], "relaxed_in": "r²SCAN", "starting_structure": "a calculated one from the Materials Cloud three-dimensional crystals database, as copied in the data set Massive Atomic Diversity"}, "values": {"infrared_active_lines": 18, "strongest_line_cm-1": 849, "its_intensity_km_per_mol": 3056, "total_intensity_km_per_mol": 10728, "highest_polar_longitudinal_frequency_cm-1": 1040, "lines": [{"frequency_cm-1": 45, "symmetry": "Bu (⊥ b)", "relative_intensity": 0, "raman_active": false, "kinetic_energy": "Rb 73%"}, {"frequency_cm-1": 58, "symmetry": "Au (∥ b)", "relative_intensity": 0, "raman_active": false, "kinetic_energy": "Rb 68%, O 21%"}, {"frequency_cm-1": 75, "symmetry": "Bg", "relative_intensity": null, "raman_active": true, "kinetic_energy": "O 99%", "motion": "turns CrO₄ groups"}, {"frequency_cm-1": 88, "symmetry": "Bu (⊥ b)", "relative_intensity": 1, "raman_active": false, "kinetic_energy": "O 49%, Rb 41%"}, {"frequency_cm-1": 91, "symmetry": "Ag", "relative_intensity": null, "raman_active": true, "kinetic_energy": "O 73%, Cr 27%"}, {"frequency_cm-1": 95, "symmetry": "Au (∥ b)", "relative_intensity": 0, "raman_active": false, "kinetic_energy": "O 87%", "motion": "turns CrO₄ groups"}, {"frequency_cm-1": 108, "symmetry": "Bg", "relative_intensity": null, "raman_active": true, "kinetic_energy": "O 69%, Cr 31%", "motion": "shifts CrO₄ groups"}, {"frequency_cm-1": 130, "symmetry": "Bu (⊥ b)", "relative_intensity": 0, "raman_active": false, "kinetic_energy": "O 50%, Rb 38%"}, {"frequency_cm-1": 139, "symmetry": "Ag", "relative_intensity": null, "raman_active": true, "kinetic_energy": "O 59%, Cr 41%", "motion": "shifts CrO₄ groups"}, {"frequency_cm-1": 160, "symmetry": "Au (∥ b)", "relative_intensity": 5, "raman_active": false, "kinetic_energy": "O 88%", "motion": "turns CrO₄ groups"}, {"frequency_cm-1": 188, "symmetry": "Bg", "relative_intensity": null, "raman_active": true, "kinetic_energy": "O 91%", "motion": "turns CrO₄ groups"}, {"frequency_cm-1": 243, "symmetry": "Bu (⊥ b)", "relative_intensity": 26, "raman_active": false, "kinetic_energy": "Sc 74%, O 18%"}, {"frequency_cm-1": 251, "symmetry": "Ag", "relative_intensity": null, "raman_active": true, "kinetic_energy": "O 70%, Cr 30%"}, {"frequency_cm-1": 257, "symmetry": "Au (∥ b)", "relative_intensity": 29, "raman_active": false, "kinetic_energy": "Sc 59%, O 39%"}, {"frequency_cm-1": 345, "symmetry": "Bu (⊥ b)", "relative_intensity": 2, "raman_active": false, "kinetic_energy": "O 78%", "motion": "bends CrO₄ groups"}, {"frequency_cm-1": 354, "symmetry": "Au (∥ b)", "relative_intensity": 6, "raman_active": false, "kinetic_energy": "O 88%", "motion": "bends CrO₄ groups"}, {"frequency_cm-1": 359, "symmetry": "Bu (⊥ b)", "relative_intensity": 11, "raman_active": false, "kinetic_energy": "Sc 55%, O 36%", "motion": "stretches Sc–O"}, {"frequency_cm-1": 363, "symmetry": "Ag", "relative_intensity": null, "raman_active": true, "kinetic_energy": "O 100%", "motion": "bends CrO₄ groups"}, {"frequency_cm-1": 376, "symmetry": "Bg", "relative_intensity": null, "raman_active": true, "kinetic_energy": "O 96%", "motion": "bends CrO₄ groups"}, {"frequency_cm-1": 385, "symmetry": "Bu (⊥ b)", "relative_intensity": 2, "raman_active": false, "kinetic_energy": "O 80%, Cr 20%", "motion": "bends CrO₄ groups"}, {"frequency_cm-1": 391, "symmetry": "Ag", "relative_intensity": null, "raman_active": true, "kinetic_energy": "O 78%, Cr 22%", "motion": "bends CrO₄ groups"}, {"frequency_cm-1": 418, "symmetry": "Bg", "relative_intensity": null, "raman_active": true, "kinetic_energy": "O 79%, Cr 21%", "motion": "bends CrO₄ groups"}, {"frequency_cm-1": 425, "symmetry": "Au (∥ b)", "relative_intensity": 10, "raman_active": false, "kinetic_energy": "O 79%, Cr 16%", "motion": "bends CrO₄ groups"}, {"frequency_cm-1": 439, "symmetry": "Ag", "relative_intensity": null, "raman_active": true, "kinetic_energy": "O 85%, Cr 15%", "motion": "bends CrO₄ groups"}, {"frequency_cm-1": 441, "symmetry": "Bu (⊥ b)", "relative_intensity": 13, "raman_active": false, "kinetic_energy": "O 73%", "motion": "bends CrO₄ groups"}, {"frequency_cm-1": 845, "symmetry": "Bg", "relative_intensity": null, "raman_active": true, "kinetic_energy": "O 66%, Cr 34%", "motion": "stretches Cr–O antisymmetrically"}, {"frequency_cm-1": 849, "symmetry": "Au (∥ b)", "relative_intensity": 100, "raman_active": false, "kinetic_energy": "O 63%, Cr 36%", "motion": "stretches Cr–O antisymmetrically"}, {"frequency_cm-1": 867, "symmetry": "Bu (⊥ b)", "relative_intensity": 79, "raman_active": false, "kinetic_energy": "O 69%, Cr 31%", "motion": "stretches Cr–O antisymmetrically"}, {"frequency_cm-1": 879, "symmetry": "Ag", "relative_intensity": null, "raman_active": true, "kinetic_energy": "O 69%, Cr 31%", "motion": "stretches Cr–O antisymmetrically"}, {"frequency_cm-1": 938, "symmetry": "Bu (⊥ b)", "relative_intensity": 41, "raman_active": false, "kinetic_energy": "O 85%", "motion": "stretches Cr–O"}, {"frequency_cm-1": 966, "symmetry": "Ag", "relative_intensity": null, "raman_active": true, "kinetic_energy": "O 98%", "motion": "stretches Cr–O symmetrically"}, {"frequency_cm-1": 990, "symmetry": "Bu (⊥ b)", "relative_intensity": 25, "raman_active": false, "kinetic_energy": "O 77%, Cr 23%", "motion": "stretches Cr–O"}, {"frequency_cm-1": 1036, "symmetry": "Ag", "relative_intensity": null, "raman_active": true, "kinetic_energy": "O 68%, Cr 32%", "motion": "stretches Cr–O antisymmetrically"}]}, "ground_state": {"method": "r²SCAN", "program": "dft", "energy_above_hull_meV_per_atom": 0, "magnetic_order": "none"}, "notes_on_the_results": {"notes": ["The Born charges, as means over directions and each element's atoms, are 1.32 for Rb, 5.05 for Sc, 3.45 for Cr and −1.66 for O. A line's dipole needn't follow from the mean Born charges, since their principal values run from 3.65 to 5.97 for Sc and from −4.19 to −0.46 for O."]}, "run_times": {"this_property": ["r²SCAN DFPT Γ-point phonons, permittivity and Born charges with their ground state (12 atoms, 75 k-points, further k-points of its own for the field's response): 30 s on 16 vCPUs (AMD EPYC)."]}}